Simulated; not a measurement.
{"reaction": "Sb(tBu)3 → Sb(tBu)2 + tBu", "what": "Loss of tBu from tris(tert-butyl)antimony as a radical, in the gas", "ligands": {"tBu": "tert-butyl"}, "about": "Each species is calculated as one uncharged molecule in vacuum, in its lowest form found, whatever its form in a real solid, liquid or vapour. Molecules are chosen to fill series, and some have never been made.", "series": ["Loss of tBu from M(tBu)3 as a radical, in the gas", "Loss of X from SbX3 as a radical, in the gas", "Loss of tBu from Sb(tBu)Z2 as a radical, in the gas"], "method": {"program": "The DFT code, in Gaussian basis sets, with all electrons and scalar relativity (X2C).", "structures": "Shapes, conformers and spins were searched with the learned potential OrbMol-v2. The lowest few of each spin were then relaxed in PBE0-D3(BJ), which also gave the harmonic vibrations. That used x2c-TZVPPall on C and H, and the energies' basis on other atoms.", "energies": "Single points on those structures, each with a search for lower electronic states, in x2c-TZVPPall (quadruple zeta from K on) with added diffuse functions, and with no counterpoise correction. Open shells are unrestricted, and so is a singlet where that lowers it. Each species has the spin that is lowest in ωB97M-V, which is the main method. ωB97M(2) is a double hybrid.", "CCSD(T)": "On restricted Hartree–Fock orbitals, in x2c-TZVPPall, plus MP2's change on going to x2c-QZVPPall with added diffuse functions. Hf to Hg instead have cc-pwCVTZ-PP and cc-pwCVQZ-PP, with core potentials. The valence is correlated, with any shells just under it, and the rest is frozen. It isn't extrapolated to a complete basis.", "thermal_terms": "An ideal gas at 1 bar, of rigid rotors with PBE0-D3(BJ)'s unscaled harmonic vibrations. The entropy of modes under about 100 cm⁻¹ is damped by Grimme's formula. Only one conformer counts, so entropies and free energies of floppy molecules are rough. All the methods share these terms, and the spin–orbit shift.", "charges_and_bond_orders": "Intrinsic charges and spin populations come from the DFT code's own form of intrinsic atomic orbitals, and bond orders are Wiberg–Mayer indices in similar orbitals.", "spin_orbit_coupling": "Its shift is that of self-consistent two-component PBE0, in a triple-zeta basis with spin–orbit core potentials on heavy atoms. A light degenerate radical has its first-order lowering instead, and a free F, Cl or Br atom has its hydride's shift plus that lowering (an atom's from the DFT code's built-in PBE atom)."}, "check_against_measurements": "On 36 measured main-group bond enthalpies (nearly all to H, halogens or alkyls, and none of them to Ga or In), ωB97M-V is off by a mean of 10 kJ/mol (3.1%), and passes the marks that were set beforehand. Its changes between like molecules are 18% off, and 40 of the 40 clear ones have the right sign. The other methods' mean errors are PBE0-D3(BJ) 4.7% on 39, r²SCAN-D4 5.4% on 39, ωB97M(2) 3.3%, CCSD(T) 3.3% on 38. Cases that the two ωB97M functionals were probably fitted to don't count for those.", "check_of_the_search": "Of 139 random reactions that were searched again, with 2.5 times the effort and other random starts, 0 of 263 species and 2 of 32 saddles came out over 4 kJ/mol lower. The largest fall in a barrier was 41 kJ/mol (13%). The reaction enthalpies moved by a mean of 0.1 kJ/mol (0.04%). That leaves out 1 whose repeat hadn't ended.", "products_less_reactants": {"enthalpy_at_298_K_kJ_per_mol": {"ωB97M-V": 196.4, "PBE0-D3(BJ)": 182.7, "r²SCAN-D4": 164.4, "ωB97M(2)": 206.7, "CCSD(T)": 205.1}, "agreement": "The 5 values agree on its sign. They span 42 kJ/mol, or 22% of ωB97M-V's.", "its_parts_kJ_per_mol": {"ωB97M-V electronic energy": 209.6, "spin–orbit shift": -1.0, "PBE0-D3(BJ) zero-point energy": -16.0, "heating to 298 K": 3.8}, "PBE0-D3(BJ)_entropy_at_298_K_J_per_mol_K": 224, "ωB97M-V_Gibbs_energy_at_1_bar_kJ_per_mol": {"298 K": 129, "500 K": 85, "700 K": 41}, "D3(BJ)_dispersion's_part_of_PBE0's_value_kJ_per_mol": 32.6}, "the_broken_bond_in_PBE0-D3(BJ)": {"ligand": "tBu", "distances_Å": {"Sb–C": 2.224}, "bond_order": 0.86, "relaxed_force_constant_N_per_m": 160, "ligand's_intrinsic_charge_e": -0.19, "ligand's_Bader_charge_e": -0.31, "electronic_energy_to_part_the_unrelaxed_fragments_kJ_per_mol": 240, "their_relaxation_afterwards_kJ_per_mol": {"the rest": -6, "the ligand": -39}}, "ceilings_on_the_rate": {"method": "A rough ceiling, as no path was searched: the equilibrium constant, times the rate at which the two products would rejoin if every collision of hard spheres 5 Å across did so, and at most kT/h. A barrier to rejoining, a change of spin or the need to line up makes the real rate lower, perhaps by powers of ten. It's the forward rate alone, in the high-pressure limit, so a small molecule at a reactor's pressure can be far slower, and a surface far faster. The rates aren't checked against measurements, and an error of 10 kJ/mol changes one 8-fold at 300 °C. The methods share their entropies, whose error can be tenfold too, and isn't in the spread.", "200 °C": {"log10_of_the_rate_per_s": {"ωB97M-V": -0.3, "PBE0-D3(BJ)": 1.3, "r²SCAN-D4": 3.3, "ωB97M(2)": -1.4, "CCSD(T)": -1.2}, "spread_across_methods_in_powers_of_ten": 4.7, "in_ωB97M-V": {"set_by": "the products' parting", "ΔH_kJ_per_mol": 195, "log10_of_the_prefactor_of_exp(−ΔH/RT)_per_s": 21.2}}, "300 °C": {"log10_of_the_rate_per_s": {"ωB97M-V": 3.4, "PBE0-D3(BJ)": 4.7, "r²SCAN-D4": 6.3, "ωB97M(2)": 2.5, "CCSD(T)": 2.6}, "spread_across_methods_in_powers_of_ten": 3.9, "in_ωB97M-V": {"set_by": "the products' parting", "ΔH_kJ_per_mol": 194, "log10_of_the_prefactor_of_exp(−ΔH/RT)_per_s": 21.1}}, "400 °C": {"log10_of_the_rate_per_s": {"ωB97M-V": 6.0, "PBE0-D3(BJ)": 7.1, "r²SCAN-D4": 8.5, "ωB97M(2)": 5.2, "CCSD(T)": 5.3}, "spread_across_methods_in_powers_of_ten": 3.3, "in_ωB97M-V": {"set_by": "the products' parting", "ΔH_kJ_per_mol": 192, "log10_of_the_prefactor_of_exp(−ΔH/RT)_per_s": 20.9}}}, "species": [{"species": "Sb(tBu)3", "name": "tris(tert-butyl)antimony", "formula": "C12H27Sb", "spin": "singlet", "starts_relaxed": {"by the learned potential": 32, "by DFT, until clearly higher": 1}, "in_PBE0-D3(BJ)": {"bonds_to_the_centre": [{"ligand": "tBu", "count": 3, "distances_Å": {"Sb–C": 2.224}, "bond_order": 0.86, "relaxed_force_constant_N_per_m": 160, "ligand's_intrinsic_charge_e": -0.19}], "angles_degrees": {"C–Sb–C": [103]}, "centre's_charge_e": {"intrinsic": 0.57, "Bader": 0.94}, "dipole_moment_D": 0.9, "highest_filled_level_eV": -5.87, "orbital_gap_eV": 5.63, "zero_point_energy_kJ_per_mol": 956.5, "entropy_at_298_K_J_per_mol_K": 560, "strongest_harmonic_infrared_bands_[cm⁻¹,km/mol]": [[1182, 70], [3012, 549], [3083, 60], [3100, 72], [3129, 93]], "atoms_Å": "Sb 0.000 0.000 0.000; C 0.919 2.472 1.528; C 0.235 1.159 1.884; C 1.190 0.345 2.750; C -1.045 1.440 2.653; H 1.215 2.989 2.450; H 0.265 3.147 0.975; H 1.825 2.316 0.937; H 0.769 -0.616 3.049; H 1.419 0.903 3.667; H 2.135 0.151 2.237; H -0.810 2.036 3.545; H -1.527 0.525 2.998; H -1.770 2.003 2.066; C -1.603 -2.476 -0.643; C -1.595 -1.467 0.500; C -1.163 -2.190 1.768; C -2.989 -0.892 0.687; H -0.620 -2.932 -0.786; H -1.905 -2.032 -1.593; H -2.312 -3.281 -0.416; H -0.146 -2.584 1.690; H -1.831 -3.042 1.947; H -1.212 -1.551 2.650; H -3.032 -0.147 1.481; H -3.373 -0.435 -0.226; H -3.683 -1.700 0.956; C 0.068 2.293 -1.958; C -1.034 1.432 -1.349; C -1.674 0.621 -2.467; C -2.079 2.322 -0.698; H 0.823 1.686 -2.462; H 0.577 2.910 -1.216; H -0.366 2.969 -2.706; H -0.963 -0.064 -2.936; H -2.529 0.039 -2.122; H -2.037 1.300 -3.249; H -2.539 2.963 -1.461; H -1.648 2.981 0.055; H -2.879 1.750 -0.227"}}, {"species": "Sb(tBu)2", "name": "bis(tert-butyl)antimony", "formula": "C8H18Sb", "spin": "doublet", "⟨S²⟩_in_ωB97M-V": 0.754, "starts_relaxed": {"by the learned potential": 32, "by DFT, until clearly higher": 1}, "in_PBE0-D3(BJ)": {"bonds_to_the_centre": [{"ligand": "tBu", "count": 2, "distances_Å": {"Sb–C": 2.214}, "bond_order": 0.88, "relaxed_force_constant_N_per_m": 163, "ligand's_intrinsic_charge_e": -0.18}], "angles_degrees": {"C–Sb–C": [104]}, "centre's_charge_e": {"intrinsic": 0.37, "Bader": 0.62}, "centre's_intrinsic_spin_population": 1.02, "dipole_moment_D": 1.02, "highest_filled_level_eV": -5.52, "orbital_gap_eV": 3.15, "zero_point_energy_kJ_per_mol": 634.5, "entropy_at_298_K_J_per_mol_K": 471, "strongest_harmonic_infrared_bands_[cm⁻¹,km/mol]": [[1182, 59], [1391, 41], [3009, 350], [3086, 126], [3128, 70]], "atoms_Å": "Sb 0.000 0.000 0.000; C -0.111 -3.065 0.314; C -0.731 -2.006 -0.586; C -2.235 -1.954 -0.345; C -0.462 -2.322 -2.047; H 0.969 -3.143 0.180; H -0.304 -2.863 1.370; H -0.544 -4.047 0.083; H -2.475 -1.713 0.694; H -2.725 -1.213 -0.982; H -2.681 -2.931 -0.568; H -0.879 -1.563 -2.714; H 0.603 -2.413 -2.262; H -0.929 -3.280 -2.308; C 1.937 0.404 -2.364; C 2.031 0.112 -0.873; C 2.690 1.290 -0.166; C 2.844 -1.148 -0.626; H 2.944 0.550 -2.777; H 1.366 1.314 -2.563; H 1.471 -0.412 -2.918; H 3.697 1.451 -0.572; H 2.128 2.217 -0.306; H 2.790 1.117 0.908; H 2.907 -1.392 0.437; H 2.436 -2.014 -1.148; H 3.869 -1.002 -0.991"}}, {"species": "tBu", "name": "tert-butyl radical", "formula": "C4H9", "smiles": "C[C](C)C", "spin": "doublet", "⟨S²⟩_in_ωB97M-V": 0.754}], "run_times": ["search over shapes, conformers and spins, with the learned potential OrbMol-v2, 3 runs (13 to 40 atoms): 9 to 434 s each on 4 vCPUs (AMD EPYC).", "PBE0-D3(BJ) relaxations and vibrations, in the DFT code, 2 runs (27 to 40 atoms): 299 to 382 s each on 16 vCPUs (AMD EPYC).", "single points in four functionals, with PBE0's charges and bond orders, in the DFT code, 2 runs (27 to 40 atoms): 126 to 258 s each on 16 vCPUs (AMD EPYC).", "PBE0-D3(BJ) relaxations and vibrations, in the DFT code (13 atoms): 42 s on 4 vCPUs (AMD EPYC).", "single points in four functionals, with PBE0's charges and bond orders, in the DFT code (13 atoms): 39 s on 4 vCPUs (AMD EPYC).", "PBE0 single points without and with spin–orbit coupling, in the DFT code (40 atoms): 24 s on 16 vCPUs (AMD EPYC).", "CCSD(T) in a triple-zeta basis, and MP2 in a quadruple-zeta one, in the DFT code, 2 runs (27 to 40 atoms): 72 to 88 s each on one H200.", "PBE0 single points without and with spin–orbit coupling, in the DFT code (27 atoms): 119 s on 8 vCPUs (AMD EPYC).", "PBE0 single points without and with spin–orbit coupling, in the DFT code (13 atoms): 26 s on 4 vCPUs (AMD EPYC).", "CCSD(T) in a triple-zeta basis, and MP2 in a quadruple-zeta one, in the DFT code (13 atoms): 83 s on 8 vCPUs (AMD EPYC).", "PBE0-D3(BJ) single points of the two unrelaxed fragments, in the DFT code (27 atoms): 43 s on 16 vCPUs (Intel Xeon)."]}